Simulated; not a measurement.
{"formula": "CsMgCrF6", "space_group": "P312", "property": "effective masses", "method": {"name": "r²SCAN+U without spin–orbit coupling or phonons, as the bare bands' conductivity masses, averaged over each edge's carriers at 300 K", "program": "The DFT code and BoltzTraP2 26.3.1"}, "notes": ["A carrier's mass is the harmonic mean over directions.", "The distance to the next band is the least at one k-point, among the states within 0.1 eV of the edge.", "A density-of-states mass is that of one band with both spins which would hold as many carriers.", "The moments are held in their order, which a real crystal may have lost at 300 K. Another order, even of nearly the same energy, can halve or double a heavy mass.", "Values are capped at 50 mₑ. A heavier mass is only rough, and the interpolation's noise can make it far too light.", "These masses can depend strongly on the U, and with the same U two codes differed by a quarter in one of our tests. Real carriers in such a crystal may hop as small polarons, which are left out.", "Coordinates of k are in the reciprocal axes of the conventional cell.", "The remaining notes are on the crystal's structure and ground state.", "In our tests on five chlorides and bromides, the gap in r²SCAN with a U was up to 1.5 eV too narrow. We have tested no fluoride, whose gap may be several eV too narrow.", "r²SCAN+U can choose the wrong magnetic order, or give one to a crystal that really has none."], "caution": "Some of these results are doubtful; see the notes after them.", "structure": {"cell": {"a": 5.239, "c": 6.565}, "sites": [["Cs", "1a", 0, 0, 0], ["Mg", "1d", "1/3", "2/3", 0.5], ["Cr", "1f", "2/3", "1/3", 0.5], ["F", "6l", 0.3834, 0.0108, 0.3374]], "relaxed_in": "r²SCAN+U (U = 1 eV on Cr)", "starting_structure": "a calculated one from the Alexandria database"}, "values": {"electron_mass_mₑ": 20, "electron_masses_by_direction_mₑ": {"in the ab plane": 14, "along c": "over 50"}, "electron_density_of_states_mass_mₑ": 13, "effective_density_of_conduction_states_at_300_K_per_cm3": 1.2e+21, "conduction_bottom_at": "near k = (0.35, 0.31, 0.04)", "distance_to_the_next_conduction_band_of_its_spin_eV": 0.03, "distance_to_the_conduction_bottom_of_the_other_spin_eV": 0.91, "hole_mass_mₑ": "over 50", "hole_masses_by_direction_mₑ": {"in the ab plane": "over 50", "along c": "over 50"}, "hole_density_of_states_mass_mₑ": 23, "effective_density_of_valence_states_at_300_K_per_cm3": 2.8e+21, "valence_top_at": "M", "distance_to_the_next_valence_band_of_its_spin_eV": 0.0, "distance_to_the_valence_top_of_the_other_spin_eV": 2.21}, "ground_state": {"method": "r²SCAN+U", "program": "dft", "energy_above_hull_meV_per_atom": 17, "magnetic_order": "ferromagnetic", "kind_of_order_is_decided_in_this_method": false}, "notes_on_the_results": {"notes": ["Electrons, whose edge lies at a point near k = (0.35, 0.31, 0.04): 14.5 mₑ in the ab plane and 74 along c, with a harmonic mean of 19.8. Their density-of-states mass, that of one band with both spins which would hold as many carriers as all their valleys do, is 13.5 mₑ. At the edge's own wavevector, the next band of its spin lies 0.16 eV higher. Among the states within 0.1 eV of the edge, that vertical distance falls to about 0.03 eV. The other spin's edge lies about 0.91 eV higher.", "Holes, whose edge lies at M: 68 mₑ in the ab plane and 52 along c, with a harmonic mean of 62. Their density-of-states mass, that of one band with both spins which would hold as many carriers as all their valleys do, is 23.1 mₑ. At the edge's own wavevector, the next band of its spin lies 0.09 eV lower. Among the states within 0.1 eV of the edge, that vertical distance falls to zero. The other spin's edge lies about 2.21 eV lower.", "The remaining notes are on the crystal's structure and ground state.", "The magnetic order is undecided, since the lowest states are too close to rank with confidence."], "on_the_method": {"known_error": "We have no test on magnets or on bands as narrow as its electrons' and holes', whose masses depend strongly on the functional and the U, and whose real carriers often hop as small polarons."}}, "run_times": {"this_property": ["r²SCAN+U single point with band energies, 4 runs (9 atoms, 294 k-points, spin-polarised): from 10 s (bands at 55 k-points) to 22 s (bands at 320 k-points) on 16 vCPUs (AMD EPYC), summing to 62 s.", "r²SCAN+U single point with band energies (9 atoms, 294 k-points, bands at 1 k-point, spin-polarised): 20 s on 4 vCPUs (AMD EPYC).", "BoltzTraP2, band interpolation and Boltzmann transport (9 atoms, 5 bands, 62 irreducible k-points): 5 s on 4 vCPUs (Intel Xeon).", "Together these used 18 vCPU-minutes."]}}